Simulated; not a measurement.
{"formula": "Zr2Pt9Au", "space_group": "P4/mmm", "property": "relaxed structure and formation energy", "method": {"name": "r²SCAN", "program": "our DFT code", "known_error": "On alloys and other crystals with few anions or none in our tests, it missed measured formation enthalpies by 0.05 eV per atom and volumes by 1.5% on average. Its competing phases and elements may have used any of our builds. Put on one zero, their energies agreed within 0.13 meV per atom in nine of ten, but about one magnetic run in fifty ended in another state."}, "notes": ["A learned potential took the relaxation's first steps, and DFT finished it. No distortion of lower symmetry was looked for, except any that an order of spins or orbitals brings, so the crystal may be unstable against one.", "The values with spin–orbit coupling rest on a further run, with no atom moved. All the others leave it out. In our tests on six compounds, our DFT code and VASP differed by 0.01 eV per atom on average in the coupling's effect on the formation energy.", "The hull is built from a list of measured and predicted phases of these elements, in the same method. Most of those were relaxed by a learned potential and then loosely by DFT, which in a few left the potential's cell as it was.", "In our tests the cohesive energies of 22 transition metals missed by 0.4 eV per atom on average, and a compound carries its elements' errors in proportion.", "The states at the Fermi level are averaged over about 0.1 eV.", "A label such as Pt1 counts that element's sites, in the structure's order.", "The formation energy is relative to ω-Zr (lower in r²SCAN than its usual form), fcc Pt and fcc Au.", "Our list of phases has no other structure of this formula, so none was compared."], "values": {"formation_energy_eV_per_atom": -0.755, "energy_above_hull_meV_per_atom": 11, "cohesive_energy_eV_per_atom": 6.25, "band_gap_eV": 0.0, "states_at_fermi_level_per_eV_per_atom": 0.64, "unenhanced_sommerfeld_coefficient_mJ_per_K2_per_mol_of_atoms": 1.5, "density_g_per_cm3": 18.32, "volume_Å3_per_atom": 16.13, "magnetic_order": "none", "formation_energy_with_spin_orbit_eV_per_atom": -0.726, "band_gap_with_spin_orbit_eV": 0.0, "states_at_fermi_level_with_spin_orbit_per_eV_per_atom": 0.66, "dimensions_of_bonding": 3, "is_polar": false, "nearest_neighbours_Å": {"Zr–Pt": 2.77, "Pt–Pt": 2.82, "Pt–Au": 2.83}, "neighbours": {"Zr": "12 Pt (4 at 2.77, 4 at 2.83 and 4 at 2.88 Å) [cuboctahedron]", "Pt1": "4 Au at 2.83 Å and 8 Pt at 2.88 Å [cuboctahedron]", "Pt2": "8 Pt (4 at 2.82 and 4 at 2.83 Å) and 4 Zr at 2.88 Å [cuboctahedron]", "Pt3": "8 Pt at 2.82 Å and 4 Zr at 2.83 Å [cuboctahedron]", "Pt4": "2 Zr at 2.77 Å, 8 Pt (2 at 2.82, 4 at 2.83 and 2 at 2.88 Å) and 2 Au at 2.88 Å [cuboctahedron]", "Au": "12 Pt (4 at 2.83 and 8 at 2.88 Å) [cuboctahedron]"}, "shortest_distances_of_other_pairs_Å": {"Zr–Au": 3.99, "Zr–Zr": 4.0, "Au–Au": 4.0}, "lowest_mixture_of_other_formulas": [{"formula": "ZrPt3", "space_group": "P6_3/mmc", "share_of_atoms": 0.467, "formation_energy_eV_per_atom": -1.119, "structure_is_from": "the Materials Project"}, {"formula": "ZrPt8", "space_group": "I4/mmm", "share_of_atoms": 0.45, "formation_energy_eV_per_atom": -0.544, "structure_is_from": "the Materials Project"}, {"formula": "Au", "share_of_atoms": 0.083}], "energy_above_that_mixture_meV_per_atom": 11}, "structure": {"cell": {"a": 3.998, "c": 12.113}, "sites": [["Zr", "2g", 0, 0, 0.329], ["Pt", "1c", 0.5, 0.5, 0], ["Pt", "2e", 0, 0.5, 0.5], ["Pt", "2h", 0.5, 0.5, 0.3353], ["Pt", "4i", 0, 0.5, 0.1707], ["Au", "1a", 0, 0, 0]], "relaxed_in": "r²SCAN", "before_relaxation": {"source": "a calculated one from the Alexandria database", "space_group": "P4/mmm", "cell": {"a": 4.042, "c": 12.146}, "sites": [["Zr", "2g", 0, 0, 0.3287], ["Pt", "1c", 0.5, 0.5, 0], ["Pt", "2e", 0, 0.5, 0.5], ["Pt", "2h", 0.5, 0.5, 0.3348], ["Pt", "4i", 0, 0.5, 0.1702], ["Au", "1a", 0, 0, 0]]}}, "notes_on_the_results": {"notes": ["No lower state came from starting with parallel or opposed spins."]}, "run_times": {"relaxation_and_ground_state": ["The learned potential PET-MAD, first guess at the structure, which DFT may not use (12 atoms): 19 s on 4 vCPUs (AMD EPYC).", "Our DFT code, r²SCAN single point, 10 runs (12 atoms): from 12 s (243 k-points, light settings) to 41 s (243 k-points, spin-polarised, light settings) on 4 vCPUs (Intel Xeon), summing to 4.2 min.", "Our DFT code, r²SCAN single point, 2 runs (spin-polarised, light settings): 8 s (12 atoms, 243 k-points) and 23 s (24 atoms, 98 k-points) on 16 vCPUs.", "Our DFT code, r²SCAN relaxation (12 atoms, 243 k-points, 5 steps): 11 s on 16 vCPUs (Intel Xeon).", "Our DFT code, r²SCAN single point with band energies (12 atoms, 256 k-points, bands at 126 k-points): 14 s on 16 vCPUs (Intel Xeon).", "Our DFT code, r²SCAN single point with density of states (12 atoms, 150 k-points, 1,200-point k-mesh for the density of states): 13 s on 16 vCPUs (Intel Xeon).", "Our DFT code, r²SCAN+SOC single point with density of states (12 atoms, 150 k-points, 1,200-point k-mesh for the density of states): 39 s on 16 vCPUs (Intel Xeon).", "Together these used 47 vCPU-minutes."]}}